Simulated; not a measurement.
{"formula": "SrCu2As2", "space_group": "I4/mmm", "property": "electric field gradients and quadrupole couplings", "method": {"name": "r²SCAN", "program": "dft", "known_error": "In our tests on 74 crystals, 83 quadrupole couplings of various elements lay typically 10% from the measured ones, and within 25% four times in five, though small ones can be far off."}, "notes": ["The gradients are for atoms at rest. Vzz is the tensor's principal value of largest size. A coupling is the size of eQVzz/h, for the isotope's tabulated quadrupole moment Q (Stone, IAEA, INDC(NDS)-0833, 2021).", "The remaining notes are on the crystal's structure and ground state.", "A real form can lie above another if it is made at high pressure or temperature. DFT can also misrank two forms, as r²SCAN puts rutile above anatase, and hcp Co above bcc."], "caution": "Some of these results are doubtful; see the notes after them.", "values": {"sites": {"Sr": {"Vzz_1e21_V_per_m2": 0.22, "asymmetry": 0.0, "isotope": "87Sr", "quadrupole_coupling_size_MHz": 1.59, "highest_NQR_line_MHz": 0.266}, "Cu": {"Vzz_1e21_V_per_m2": 0.13, "asymmetry": 0.0, "Vzz_axis": "along c", "isotope": "63Cu", "quadrupole_coupling_size_MHz": 0.672, "highest_NQR_line_MHz": 0.336}, "As": {"Vzz_1e21_V_per_m2": 17.4, "asymmetry": 0.0, "isotope": "75As", "quadrupole_coupling_size_MHz": 131, "highest_NQR_line_MHz": 65.5}}}, "structure": {"cell": {"a": 4.193, "c": 10.779}, "sites": [["Sr", "2a", 0, 0, 0], ["Cu", "4d", 0, 0.5, 0.25], ["As", "4e", 0, 0, 0.3704]], "relaxed_in": "r²SCAN", "starting_structure": "a calculated one from the Materials Project"}, "ground_state": {"method": "r²SCAN", "program": "dft", "energy_above_hull_meV_per_atom": 11, "magnetic_order": "none"}, "notes_on_the_results": {"notes": ["At Cu, a coarser mesh of k-points changes the gradient by 10%.", "By Löwdin's projections, Cu's d orbitals hold 9.74 electrons, and dxy + dx²−y² − (dxz + dyz)/2 − dz² is 0.00, with z along the axis of Vzz. These counts move charge from anions to cations, so they compare only between sites with like neighbours, and to about 0.03 electron. A positive imbalance makes Vzz more positive, but uneven p orbitals, which aren't counted, often outweigh it.", "At Sr and As, a coarser mesh of k-points may change the gradient by up to a quarter, or by 0.04 × 10²¹ V/m² where it is small.", "The remaining notes are on the crystal's structure and ground state.", "The crystal lies 11 meV per atom above another structure of this formula, one built by analogy with a form of SrCu₂Sb₂, in space group P4/nmm."]}, "run_times": {"this_property": ["r²SCAN single point with electric field gradients, 2 runs (5 atoms): 8 s (1,944 k-points) and 14 s (4,000 k-points) on 4 vCPUs (AMD EPYC).", "r²SCAN single point (5 atoms, 864 k-points): 7 s on 4 vCPUs (AMD EPYC).", "Together these used 1.9 vCPU-minutes."]}}